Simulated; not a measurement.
{"formula": "V8Ga3", "space_group": "C2/m", "property": "orbital make-up of the electronic states", "method": {"name": "r²SCAN, with Löwdin's projections of the states", "program": "our DFT code", "known_error": "In our tests on 61 crystals, our DFT code and VASP agreed within 0.05 eV on a centre and 1 point on a share nine times in ten, but another choice of orbitals often changes a share by 10 to 60% of itself, and typically moves a centre by 0.1 eV, or by 0.3 for an early metal's d and 0.7 for a metal's p."}, "notes": ["Our DFT code projects the states on free atoms' orbitals, made orthogonal by Löwdin's method, and our own script averages over energy, so counts and shares are approximate.", "A shell's centre is the mean energy of the middle 80% of its filled states, over all its element's atoms, and its marks are the means around their 10% and 90% points. Its count includes its share of the bonds, so a formally empty shell has one too.", "Energies are from the Fermi level, and states are counted down to −17 eV. A shell may have gaps between its marks, so its centre is a mean and needn't be a level. Weight in a distant band can pull a mark far out, and the centre too.", "Densities of states are of both spins, and are converged to about 5%, except beside narrow peaks and in dips. Those at the Fermi level are averaged over about 0.1 eV, so beside a steep edge they take in its tail.", "The rest of the states lies in shells that aren't named, such as most elements' outer s, or in no orbital, as between the atoms. Most metals' empty p shells aren't projected on, so their neighbours' counts and shares take in part of that weight.", "The remaining notes are on the crystal's structure and ground state.", "r²SCAN can give a metal moments that are too large, or that the real one lacks, and can choose the wrong order."], "values": {"filled_shells": {"V 3d": {"electrons_per_atom": 3.9, "centre_eV": -1.42, "lower_mark_eV": -3.3, "upper_mark_eV": -0.3}, "Ga 4s": {"electrons_per_atom": 1.2, "centre_eV": -7.08, "lower_mark_eV": -8.7, "upper_mark_eV": -3.8}, "Ga 4p": {"electrons_per_atom": 2.6, "centre_eV": -2.88, "lower_mark_eV": -5.6, "upper_mark_eV": -0.8}}, "states_at_the_fermi_level_per_eV_per_atom": 0.7, "mean_states_per_eV_per_atom_in_ranges_from_the_fermi_level": {"−1.5 to 0 eV": 1.31, "−0.3 to 0 eV": 0.97, "0 to 0.3 eV": 0.61, "0 to 1.5 eV": 0.76}, "shares_at_the_fermi_level_percent": {"V 3d": 86, "Ga 4p": 7, "Ga 4s": 1, "the rest": 7}, "states_at_the_fermi_level_per_eV_per_atom_of_its_element": {"V 3d": 0.83, "Ga 4s": 0.019, "Ga 4p": 0.18}}, "structure": {"cell": {"a": 9.059, "b": 3.218, "c": 10.696, "beta": 104.45}, "sites": [["V", "4i", 0.1598, 0, 0.2655], ["V", "4i", 0.265, 0, 0.9055], ["V", "4i", 0.3639, 0, 0.5484], ["V", "4i", 0.4473, 0, 0.1787], ["Ga", "2a", 0, 0, 0], ["Ga", "4i", 0.1051, 0, 0.6419]], "relaxed_in": "r²SCAN", "starting_structure": "a calculated one from the Alexandria database"}, "ground_state": {"method": "r²SCAN", "program": "our DFT code", "energy_above_hull_meV_per_atom": 65, "magnetic_order": "antiferromagnetic"}, "notes_on_the_results": {"notes": ["Within 1.5 eV of the Fermi level the density of states, per eV and atom and averaged over about 0.1 eV, is highest (1.72) at −1.25 eV. It stays above half of that from −2.03 to −0.08 eV, which reaches beyond those 1.5 eV. Within 1.5 eV of the Fermi level it is lowest (0.60) at +0.60 eV."]}, "run_times": {"this_property": ["Our DFT code, r²SCAN single point with density of states (11 atoms, 12×12×12 k-mesh, 22×22×22 k-mesh for the density of states, spin-polarised): 18 min on 16 vCPUs (AMD EPYC)."]}}